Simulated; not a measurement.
{"formula": "Pd3Pt2Sb2", "space_group": "C2/m", "property": "orbital make-up of the electronic states", "method": {"name": "r²SCAN, with Löwdin's projections of the states", "program": "our DFT code", "known_error": "In our tests on 61 crystals, our DFT code and VASP agreed within 0.05 eV on a centre and 1 point on a share nine times in ten, but another choice of orbitals often changes a share by 10 to 60% of itself, and typically moves a centre by 0.1 eV, or by 0.3 for an early metal's d and 0.7 for a metal's p."}, "notes": ["Our DFT code projects the states on free atoms' orbitals, made orthogonal by Löwdin's method, and our own script averages over energy, so counts and shares are approximate.", "A shell's centre is the mean energy of the middle 80% of its filled states, over all its element's atoms, and its marks are the means around their 10% and 90% points. Its count includes its share of the bonds, so a formally empty shell has one too.", "Energies are from the Fermi level, and states are counted down to −12 eV, or −17 for Sb 5s and Sb 5p. A shell may have gaps between its marks, so its centre is a mean and needn't be a level. Weight in a distant band can pull a mark far out, and the centre too.", "Densities of states are of both spins, and are converged to about 5%, except beside narrow peaks and in dips. Those at the Fermi level are averaged over about 0.1 eV, so beside a steep edge they take in its tail.", "The rest of the states lies in shells that aren't named, such as most elements' outer s, or in no orbital, as between the atoms. Most metals' empty p shells aren't projected on, so their neighbours' counts and shares take in part of that weight.", "These states are calculated without spin–orbit coupling, which would split Pt 5d and Sb 5p."], "values": {"filled_shells": {"Pd 4d": {"electrons_per_atom": 9.4, "centre_eV": -3.21, "lower_mark_eV": -5.4, "upper_mark_eV": -1.6}, "Pt 5d": {"electrons_per_atom": 9.1, "centre_eV": -3.53, "lower_mark_eV": -5.8, "upper_mark_eV": -1.5}, "Sb 5s": {"electrons_per_atom": 1.6, "centre_eV": -10.45, "lower_mark_eV": -11.8, "upper_mark_eV": -3.0}, "Sb 5p": {"electrons_per_atom": 3.2, "centre_eV": -4.81, "lower_mark_eV": -6.9, "upper_mark_eV": -1.1}}, "states_at_the_fermi_level_per_eV_per_atom": 0.4, "mean_states_per_eV_per_atom_in_ranges_from_the_fermi_level": {"−1.5 to 0 eV": 0.5, "−0.3 to 0 eV": 0.37, "0 to 0.3 eV": 0.52, "0 to 1.5 eV": 0.43}, "shares_at_the_fermi_level_percent": {"Pd 4d": 28, "Sb 5p": 26, "Pt 5d": 26, "Sb 5s": 6, "the rest": 13}, "states_at_the_fermi_level_per_eV_per_atom_of_its_element": {"Pd 4d": 0.27, "Pt 5d": 0.37, "Sb 5s": 0.086, "Sb 5p": 0.37}}, "structure": {"cell": {"a": 8.718, "b": 3.897, "c": 8.276, "beta": 118.21}, "sites": [["Pd", "2a", 0, 0, 0], ["Pd", "4i", 0.2725, 0, 0.3893], ["Pt", "4i", 0.2294, 0, 0.8572], ["Sb", "4i", 0.4884, 0, 0.7448]], "relaxed_in": "r²SCAN", "starting_structure": "a calculated one from the Alexandria database"}, "ground_state": {"method": "r²SCAN", "program": "our DFT code", "energy_above_hull_meV_per_atom": 60, "magnetic_order": "none"}, "notes_on_the_results": {"notes": ["Within 1.5 eV of the Fermi level the density of states, per eV and atom and averaged over about 0.1 eV, is highest (0.88) at the lower end of that range. Within 1.5 eV of the Fermi level it is lowest (0.30) at the upper end of that range."]}, "run_times": {"this_property": ["Our DFT code, r²SCAN single point with density of states (7 atoms, 10×10×10 k-mesh, 19×19×19 k-mesh for the density of states): 68 s on 16 vCPUs (AMD EPYC)."]}}